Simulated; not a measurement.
{"material": "amorphous P₁₁Ge₆Te₈₃", "family": "selector and phase-change alloys", "design": {"base": "Te", "second": "Ge", "second_percent": 6, "third": "P", "third_percent": 11, "fourth": null, "fourth_percent": 0}, "nominal_atomic_percent": {"Ge": 6.0, "P": 11.0, "Te": 83.0}, "method": "One cell of this glass, which learned potentials quenched from the melt and DFT then relaxed. One cell's values scatter about the glass's. The melts were cooled under a load, which was chosen to bring six trial glasses near their measured densities. So fast a quench leaves more disorder than a real glass has, and the composition may really crystallise or unmix. VASP then calculated the cells in r²SCAN+rVV10 at one k-point, without spin. A cell counts as relaxed if no force is over 0.15 eV/Å. A learned potential proposes how the ions follow a strain or a field, and directions in which it slides are pinned. That can leave one cell's modulus a fifth too high. The moduli are Voigt's averages, an upper bound. Neighbours are counted within 0.4 Å of the sum of their covalent radii but not across four-membered rings, and their means are over the atoms. The mean bond length averages each kind of bond's median. The formation energy is from the elements' crystals and molecules, whose runs had their own cutoff and k-meshes, with no correction. The electrons' responses are plain r²SCAN's. The spectrum is of independent electrons on a finer mesh, with the empty bands raised by HSE06's shift. Tauc's line is fitted where α is 100,000 to 400,000 per cm. The index is at 1550 nm, from that spectrum alone. The index leaves out the defects' absorption, below the Tauc gap or under 0.25 eV in r²SCAN. A nearly gapless cell's index can be a fifth from the others'.", "check_against_measurements": {"summary": "Against measurements on chalcogenide films and glasses, this method's mean error, and its root-mean-square error in a change, were: density 3% low and 4% (32 cases, and 1 with no value); Young's modulus 14% low and 20% (32 cases); index 7% high and 11% (18 cases); dielectric constant κ 4% high and 24% (8 cases, and 2 with no value); Tauc gap 22% low and 29% (27 cases). Over amorphous materials of all sorts, they were 1% high and 2% for 50 bond lengths, and 1% high and 13% for 53 coordination numbers. Between like materials the Tauc gap did no better than predicting no change. There were too few cases to judge dielectric constant κ. No formation energy or thermal conductivity was compared.", "properties": {"density": {"bar": "met", "least_change_taken_as_resolved": "10%"}, "Young's modulus": {"bar": "missed, with an error in a change of 20%, against a bar of 13% and 44% for predicting no change", "least_change_taken_as_resolved": "22%"}, "refractive index": {"bar": "missed, with an error in a change of 11%, against a bar of 3.5% and 22% for predicting no change", "least_change_taken_as_resolved": "13%"}, "mean bond length": {"bar": "missed, with an error in a change of 2.7% among films, against a bar of 2% and 22% for predicting no change", "least_change_taken_as_resolved": "4%"}, "mean coordination number": {"bar": "missed, with an error in a change of 13% (15% among films), against a bar of 10% and 69% for predicting no change", "least_change_taken_as_resolved": "17%"}}, "failed": {"Tauc gap, between like materials": "an error in a change of 29%, against a bar of 9% and 24% for predicting no change"}}, "atoms_in_the_cell": {"Ge": 6, "P": 12, "Te": 85}, "density_g_per_cm3": 5.449, "youngs_modulus_gpa": 21.197, "mean_coordination": 2.427, "mean_bond_length_angstrom": 2.723, "formation_energy_ev_per_atom": 0.124, "refractive_index": 4.934, "tauc_gap_ev": 0.365, "bulk_modulus_gpa": 16.821, "shear_modulus_gpa": 8.216, "hse06_gap_between_levels_at_gamma_ev": 0.39, "failures": ["It gave no response to a field. Its gap in r²SCAN is under 0.25 eV, which is too narrow for a finite field."], "structure_from_the_learned_potential": {"cubic_cell_side_angstrom": 15.081, "positions_angstrom": {"Ge": [[5.139, 4.53, 13.893], [4.864, 1.427, 1.406], [2.473, 4.09, 2.73], [2.46, 9.989, 7.54], [2.047, 9.085, 0.051], [8.889, 5.536, 12.798]], "P": [[9.745, 12.998, 2.898], [6.147, 3.494, 0.639], [10.813, 1.391, 0.188], [8.76, 2.972, 2.472], [0.356, 10.672, 11.527], [8.818, 1.755, 14.327], [9.131, 11.819, 1.122], [10.111, 1.233, 2.267], [8.354, 3.596, 0.362], [8.522, 14.734, 2.17], [10.882, 14.254, 0.063], [8.717, 13.813, 0.119]], "Te": [[14.019, 14.449, 1.656], [14.87, 4.874, 9.527], [3.503, 11.453, 9.468], [10.227, 4.911, 3.008], [4.4, 12.229, 14.589], [10.66, 6.983, 14.07], [11.129, 1.022, 7.953], [11.67, 4.9, 0.581], [5.212, 2.805, 3.914], [7.805, 7.267, 6.181], [2.557, 13.107, 5.598], [14.345, 4.154, 13.645], [5.135, 2.527, 12.22], [11.609, 13.728, 12.83], [10.973, 2.287, 5.479], [5.403, 0.031, 5.302], [1.661, 1.212, 10.887], [4.9, 14.016, 2.776], [14.053, 1.056, 10.656], [1.437, 7.815, 8.511], [5.08, 14.859, 10.193], [3.026, 7.032, 11.964], [2.011, 14.867, 7.734], [12.718, 12.628, 9.303], [11.766, 7.364, 8.815], [15.024, 7.997, 14.057], [12.978, 10.419, 11.025], [7.702, 8.36, 1.911], [6.681, 6.596, 13.761], [11.407, 5.08, 7.034], [9.794, 15.034, 11.236], [8.067, 4.43, 6.067], [7.372, 14.232, 8.585], [2.988, 6.49, 4.713], [0.199, 12.274, 13.542], [9.453, 2.954, 12.198], [14.333, 0.238, 7.53], [13.913, 6.503, 4.917], [3.573, 10.189, 3.205], [8.169, 0.974, 5.402], [2.246, 1.978, 0.856], [2.866, 5.323, 14.874], [5.655, 4.283, 9.67], [3.746, 7.646, 1.453], [12.891, 11.083, 1.105], [15.003, 5.188, 2.37], [13.213, 8.33, 1.049], [1.942, 4.689, 6.542], [8.823, 6.595, 10.35], [3.432, 9.754, 13.006], [10.298, 8.107, 5.589], [9.313, 9.207, 11.704], [5.969, 11.447, 7.078], [11.585, 3.424, 9.338], [2.493, 13.843, 13.323], [4.613, 9.116, 6.273], [13.117, 5.648, 11.675], [6.066, 5.156, 2.45], [13.814, 8.412, 7.174], [13.359, 1.568, 13.356], [0.818, 8.167, 4.01], [8.251, 11.973, 4.607], [12.759, 11.08, 3.922], [14.085, 2.004, 4.899], [9.751, 13.526, 6.452], [1.738, 14.733, 2.393], [6.786, 11.039, 1.888], [8.591, 12.248, 10.141], [10.193, 8.871, 2.817], [1.871, 2.352, 4.874], [4.806, 1.907, 8.367], [1.607, 11.189, 1.48], [6.483, 12.353, 12.413], [4.157, 7.603, 9.514], [13.464, 13.878, 4.275], [11.625, 11.347, 7.101], [0.967, 12.439, 9.812], [0.644, 11.261, 6.151], [2.028, 4.114, 10.797], [8.403, 3.74, 9.308], [13.79, 2.719, 2.114], [6.589, 9.536, 12.543], [5.479, 0.392, 14.104], [5.274, 4.501, 6.316], [7.708, 9.98, 8.681]]}}, "structure_relaxed_by_dft": {"cubic_cell_side_angstrom": 15.256, "positions_angstrom": {"Ge": [[5.192, 4.558, 14.074], [4.993, 1.514, 1.505], [2.298, 4.31, 2.65], [2.473, 10.163, 7.709], [2.106, 9.351, 0.09], [9.051, 5.584, 12.93]], "P": [[9.782, 13.153, 2.906], [6.189, 3.529, 0.677], [10.804, 1.289, 0.146], [8.693, 2.838, 2.405], [0.416, 10.721, 11.435], [8.87, 1.773, 14.355], [9.123, 11.879, 1.203], [10.032, 1.114, 2.197], [8.39, 3.558, 0.328], [8.47, 14.773, 2.088], [10.939, 14.326, 0.026], [8.753, 13.831, 0.084]], "Te": [[14.241, 14.725, 1.523], [0.046, 4.966, 9.885], [3.477, 11.773, 9.525], [10.228, 4.727, 3.039], [4.47, 12.318, 14.486], [10.786, 6.981, 14.333], [11.452, 1.133, 7.893], [11.668, 4.77, 0.623], [5.199, 2.953, 4.115], [7.722, 7.203, 6.27], [2.787, 13.349, 5.793], [14.512, 4.042, 13.925], [5.401, 2.441, 12.428], [11.691, 13.887, 12.957], [11.126, 2.427, 5.444], [5.547, 0.163, 5.494], [1.724, 1.138, 10.833], [4.716, 14.293, 3.092], [14.234, 1.112, 10.698], [1.375, 7.991, 8.68], [5.324, 15.098, 10.315], [2.947, 6.919, 12.258], [2.08, 0.039, 7.835], [12.599, 12.493, 9.432], [12.067, 7.415, 8.917], [0.134, 8.097, 14.174], [13.193, 10.346, 11.042], [7.501, 8.498, 2.161], [6.825, 6.607, 13.948], [11.431, 5.377, 7.012], [9.872, 15.226, 11.39], [8.161, 4.322, 6.379], [7.554, 14.282, 8.543], [2.907, 6.611, 4.366], [0.245, 12.21, 13.592], [9.839, 3.032, 12.333], [14.533, 0.292, 7.582], [14.099, 6.752, 4.982], [3.441, 10.473, 3.362], [8.426, 1.176, 5.455], [2.316, 2.013, 0.957], [2.997, 5.41, 0.02], [5.904, 4.235, 9.881], [3.837, 8.071, 1.682], [12.644, 11.025, 0.898], [15.053, 5.39, 2.413], [13.511, 8.413, 0.936], [1.954, 4.904, 6.507], [9.084, 6.682, 10.49], [3.604, 9.873, 13.251], [10.163, 8.26, 5.712], [9.526, 9.191, 11.901], [6.091, 11.434, 7.276], [11.933, 3.601, 9.182], [2.399, 13.887, 13.348], [4.598, 9.224, 6.424], [13.431, 5.638, 11.967], [6.158, 5.204, 2.49], [13.942, 8.693, 7.237], [13.53, 1.485, 13.398], [0.818, 8.574, 4.21], [8.272, 12.228, 4.671], [12.9, 11.189, 3.703], [14.292, 1.976, 5.008], [9.997, 13.714, 6.479], [1.741, 14.993, 2.49], [6.786, 11.273, 2.064], [8.732, 12.351, 10.185], [10.089, 8.71, 2.889], [1.82, 2.584, 4.943], [4.948, 1.985, 8.515], [1.573, 11.483, 1.452], [6.615, 12.446, 12.297], [4.006, 7.563, 9.814], [13.613, 13.935, 4.057], [11.886, 11.493, 6.873], [0.842, 12.576, 9.84], [0.758, 11.573, 6.268], [2.152, 4.037, 11.308], [8.675, 3.696, 9.441], [13.942, 2.876, 2.163], [6.845, 9.614, 12.71], [5.584, 0.343, 14.485], [5.279, 4.555, 6.521], [7.97, 9.98, 8.752]]}}, "run_times": ["melt and quench on a learned NEP in LAMMPS, and an anneal on PET-MAD-S 1.6, 6 runs (97 to 104 atoms): 768 to 902 s each on 4 vCPUs (AMD EPYC).", "r²SCAN+rVV10 relaxation in VASP, 6 runs (97 to 104 atoms): 1,211 to 4,427 s each on 16 vCPUs (AMD EPYC, Intel Xeon).", "a step, with no result, 4 runs: 92 to 190 s each on 16 vCPUs (AMD EPYC, Intel Xeon).", "r²SCAN+rVV10 elastic constants in VASP, 6 runs (97 to 104 atoms): 1,507 to 2,444 s each on 16 vCPUs (AMD EPYC, Intel Xeon).", "HSE06 levels in VASP, 4 runs (97 to 104 atoms): 173 to 297 s each on 16 vCPUs (AMD EPYC).", "r²SCAN optical spectrum in VASP, 4 runs (97 to 104 atoms): 536 to 1,038 s each on 16 vCPUs (AMD EPYC)."]}